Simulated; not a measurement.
{"formula": "FrCoAlF6", "space_group": "Imma", "property": "band gap", "method": {"name": "HSE06, without phonons or spin–orbit coupling, but for the values that name the coupling", "program": "dft", "known_error": "In our tests on 44 magnetic insulators of 3d metals, HSE06 missed the measured gap, mostly an edge of absorption, by 0.7 eV on average, and was usually too wide."}, "notes": ["Excitations within a partly filled d shell can absorb light far below this gap.", "That is with the moments along c, and is only an estimate, since a magnet's band edges may be other states in the two methods.", "Coordinates of k are in the reciprocal axes of the conventional cell.", "The remaining notes are on the crystal's structure and ground state.", "Nearly all the compounds of Fr from which the hull is built are copies of like elements' compounds, so a missing competing phase is likelier than usual.", "r²SCAN+U can choose the wrong magnetic order, or give one to a crystal that really has none."], "values": {"band_gap_eV": 5.18, "gap_type": "direct", "valence_top_at": "zone-boundary point k = (0, 0, 1)", "conduction_bottom_at": "zone-boundary point k = (0, 0, 1)", "least_direct_gap_eV": 5.18, "band_gap_with_spin_orbit_eV": 5.17, "sizes_of_the_largest_moments_within_atomic_spheres_μB": {"Co": 2.65}}, "structure": {"cell": {"a": 7.102, "b": 7.363, "c": 10.155}, "sites": [["Fr", "4e", 0, 0.25, 0.6182], ["Co", "4a", 0, 0, 0], ["Al", "4c", 0.25, 0.25, 0.25], ["F", "4e", 0, 0.25, 0.294], ["F", "4e", 0, 0.25, 0.9213], ["F", "16j", 0.2108, 0.0769, 0.1284]], "relaxed_in": "r²SCAN+U (U = 2.3 eV on Co)", "starting_structure": "a guess, made by putting other elements into another crystal's structure, with its cell estimated from like compounds, by learned potentials and a fit to DFT's volumes"}, "ground_state": {"method": "r²SCAN+U", "program": "dft", "energy_above_hull_meV_per_atom": 0, "band_gap_eV": 3.99, "band_gap_with_spin_orbit_eV": 3.98, "magnetic_order": "antiferromagnetic"}, "notes_on_the_results": {"notes": ["The valence bands are as high at Γ, to within 0.01 eV.", "The gap with spin–orbit coupling is HSE06's, less the 0.01 eV that the coupling takes from the gap in r²SCAN+U on this structure."]}, "run_times": {"this_property": ["HSE06 single point with band energies (18 atoms, 3×3×3 k-mesh, bands at 5 k-points, spin-polarised): 27 s on 32 vCPUs (AMD EPYC)."]}}